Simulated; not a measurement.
{"formula": "VBi", "space_group": "Pmma", "property": "relaxed structure and formation energy", "method": {"name": "r²SCAN+rVV10", "program": "dft", "known_error": "On layered crystals in our tests, it missed measured formation enthalpies by 0.08 eV per atom and volumes by 1.9% on average. Its competing phases and elements may have used any of our builds. Put on one zero, their energies agreed within 0.13 meV per atom in nine of ten, but about one magnetic run in fifty ended in another state."}, "notes": ["A learned potential took the relaxation's first steps, and DFT finished it. No distortion of lower symmetry was looked for, except any that an order of spins or orbitals brings, so the crystal may be unstable against one.", "The hull is built from a list of measured and predicted phases of these elements, in the same method. Most of those were relaxed by a learned potential and then loosely by DFT, which in a few left the potential's cell as it was.", "In our tests the cohesive energies of 22 transition metals missed by 0.4 eV per atom on average, and a compound carries its elements' errors in proportion.", "Without spin–orbit coupling, which lowers free atoms of Tl, Pb, Bi and Po, the cohesive energy is too high.", "The states at the Fermi level are averaged over about 0.1 eV.", "A label such as V1 counts that element's sites, in the structure's order.", "The formation energy is relative to bcc V and rhombohedral Bi.", "r²SCAN+rVV10 can give a metal moments that are too large, or that the real one lacks, and can choose the wrong order."], "caution": "Some of these results are doubtful; see the notes after them.", "structure": {"cell": {"a": 5.473, "b": 4.239, "c": 7.902}, "sites": [["V", "2a", 0, 0, 0], ["V", "2f", 0.25, 0.5, 0.0947], ["Bi", "2e", 0.25, 0, 0.3311], ["Bi", "2f", 0.25, 0.5, 0.7514]], "relaxed_in": "r²SCAN+rVV10", "before_relaxation": {"source": "a calculated one from the Open Quantum Materials Database", "space_group": "Pmma", "cell": {"a": 5.347, "b": 4.223, "c": 8.163}, "sites": [["V", "2a", 0, 0, 0], ["V", "2f", 0.25, 0.5, 0.087], ["Bi", "2e", 0.25, 0, 0.3229], ["Bi", "2f", 0.25, 0.5, 0.7531]]}}, "values": {"formation_energy_eV_per_atom": 0.048, "energy_above_hull_meV_per_atom": 84, "cohesive_energy_eV_per_atom": 3.69, "band_gap_eV": 0.0, "states_at_fermi_level_per_eV_per_atom": 0.45, "unenhanced_sommerfeld_coefficient_mJ_per_K2_per_mol_of_atoms": 1.06, "density_g_per_cm3": 9.42, "volume_Å3_per_atom": 22.92, "magnetic_order": "ferrimagnetic", "kind_of_order_is_decided_in_this_method": false, "net_moment_μB_per_formula_unit": 0.07, "formation_energy_with_spin_orbit_eV_per_atom": 0.084, "band_gap_with_spin_orbit_eV": 0.0, "states_at_fermi_level_with_spin_orbit_per_eV_per_atom": 0.51, "dimensions_of_bonding": 2, "is_polar": false, "nearest_neighbours_Å": {"V–V": 2.63, "V–Bi": 2.71}, "neighbours": {"V1": "6 V (4 at 2.63 and 2 at 2.74 Å) and 6 Bi (2 at 2.95 and 4 at 3.20 Å)", "V2": "6 V (4 at 2.63 and 2 at 3.12 Å) and 5 Bi (1 at 2.71, 2 at 2.83 and 2 at 2.99 Å)", "Bi1": "4 V (2 at 2.83 and 2 at 2.95 Å)", "Bi2": "7 V (1 at 2.71, 2 at 2.99 and 4 at 3.20 Å)"}, "shortest_distances_of_other_pairs_Å": {"Bi–Bi": 3.52}, "lowest_mixture_of_other_formulas": [{"formula": "V2Bi", "space_group": "I4/mmm", "share_of_atoms": 0.75, "formation_energy_eV_per_atom": -0.048, "structure_is_from": "our own calculations"}, {"formula": "Bi", "share_of_atoms": 0.25}], "energy_above_that_mixture_meV_per_atom": 84}, "notes_on_the_results": {"notes": ["The values with spin–orbit coupling rest on a further run, with no atom moved and the spins started along c. All the others leave it out. In our tests on four compounds of Pb, formation energies lay 0.12 eV per atom below measured enthalpies on average without the coupling, and 0.03 below with it. The coupling's change in the states at the Fermi level is only rough, above all near a band's edge, since its tetrahedra aren't corrected for the bands' curvature.", "Another order lies about as low in the rougher runs, and the net moment is small, so the kind of order isn't decided.", "The strongest bonds, judged by their lengths, form layers, and the shortest contact between those is Bi–Bi at 3.82 Å.", "Another structure of this formula, one built by analogy with a form of VP, in space group Cmcm, lies 24 meV per atom below the crystal. That structure has a formation energy of 0.024 eV per atom and 22.8 Å³ per atom, and is listed with 4 atoms in its primitive cell. On its own mesh of k-points, that structure's gap is zero in r²SCAN+rVV10 (a full calculation may find another magnetic order, and a gap that differs by about 1 eV)."]}, "run_times": {"relaxation_and_ground_state": ["The learned potential PET-OMat, first guess at the structure, which DFT may not use (8 atoms): 10 s on 4 vCPUs (AMD EPYC).", "r²SCAN+rVV10 single point, 5 runs (8 atoms, spin-polarised): from 74 s (48 k-points) to 3.9 min (180 k-points, light settings) on 4 vCPUs, summing to 10 min.", "r²SCAN+rVV10 single point (8 atoms, 240 k-points, spin-polarised, light settings): 42 s on 16 vCPUs (AMD EPYC).", "r²SCAN+rVV10 relaxation, 7 runs: from 12 s (8 atoms, 210 k-points, 8 steps) to 42 s (16 atoms, 112 k-points, spin-polarised, 9 steps) on 16 vCPUs, summing to 2.7 min.", "r²SCAN+rVV10 single point, 7 runs (8 atoms, light settings): from 9 s (180 k-points) to 41 s (180 k-points, spin-polarised) on 4 vCPUs, summing to 2.4 min.", "r²SCAN+rVV10 single point, 17 runs (spin-polarised, light settings): from 8 s (16 atoms, 90 k-points) to 27 s (16 atoms, 108 k-points) on 16 vCPUs (AMD EPYC), summing to 4.0 min.", "r²SCAN+rVV10 single point with band energies (8 atoms, 504 k-points, bands at 226 k-points, spin-polarised): 59 s on 16 vCPUs (Intel Xeon).", "r²SCAN+rVV10 single point with density of states (8 atoms, 108 k-points, 864-point k-mesh for the density of states, spin-polarised): 13 s on 16 vCPUs (AMD EPYC).", "r²SCAN+rVV10+SOC single point with density of states (8 atoms, 108 k-points, 864-point k-mesh for the density of states): 45 s on 16 vCPUs (AMD EPYC).", "Together these used 3.4 vCPU-hours."]}}